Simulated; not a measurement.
{"formula": "Cs4SnSiSe6", "space_group": "Cm", "property": "relaxed structure and formation energy", "method": {"name": "r²SCAN+rVV10", "program": "dft"}, "notes": ["The values with spin–orbit coupling rest on a further run, with no atom moved. All the others leave it out.", "The hull is built from a list of measured and predicted phases of these elements, in the same method. Most of those were relaxed by a learned potential and then loosely by DFT, which in a few left the potential's cell as it was.", "A label such as Cs1 counts that element's sites, in the structure's order.", "Our list of phases has no other structure of this formula, so none was compared.", "The gap in r²SCAN+rVV10 is typically 20 to 30% too narrow, by our tests."], "structure": {"cell": {"a": 14.231, "b": 7.406, "c": 10.339, "beta": 123.69}, "sites": [["Cs", "2a", 0, 0, 0], ["Cs", "2a", 0.1706, 0, 0.7276], ["Cs", "2a", 0.3831, 0, 0.54], ["Cs", "2a", 0.7785, 0, 0.1823], ["Sn", "2a", 0.6964, 0, 0.5479], ["Si", "2a", 0.4622, 0, 0.1805], ["Se", "2a", 0.29, 0, 0.1349], ["Se", "2a", 0.4728, 0, 0.974], ["Se", "2a", 0.6881, 0, 0.7797], ["Se", "2a", 0.885, 0, 0.5901], ["Se", "4b", 0.0663, 0.2552, 0.3476]], "relaxed_in": "r²SCAN+rVV10", "before_relaxation": {"source": "a calculated one from the Open Quantum Materials Database", "space_group": "P1", "cell": {"a": 7.536, "b": 8.275, "c": 9.612, "alpha": 73.18, "beta": 67.44, "gamma": 63.08}, "sites": [["Cs", "1a", 0, 0, 0], ["Cs", "1a", 0.168, 0.3928, 0.258], ["Cs", "1a", 0.3949, 0.7632, 0.4556], ["Cs", "1a", 0.767, 0.6327, 0.8145], ["Sn", "1a", 0.6979, 0.1492, 0.4515], ["Si", "1a", 0.4615, 0.2552, 0.8128], ["Se", "1a", 0.2848, 0.549, 0.8555], ["Se", "1a", 0.3283, 0.2002, 0.6492], ["Se", "1a", 0.4731, 0.0389, 0.0174], ["Se", "1a", 0.6847, 0.3907, 0.2246], ["Se", "1a", 0.8062, 0.2166, 0.6512], ["Se", "1a", 0.893, 0.8222, 0.406]]}}, "values": {"formation_energy_eV_per_atom": -1.146, "energy_above_hull_meV_per_atom": 4, "cohesive_energy_eV_per_atom": 3.45, "band_gap_eV": 2.19, "gap_is_direct": true, "least_direct_gap_eV": 2.19, "density_g_per_cm3": 4.22, "volume_Å3_per_atom": 37.78, "magnetic_order": "none", "formation_energy_with_spin_orbit_eV_per_atom": -1.145, "band_gap_with_spin_orbit_eV": 2.18, "least_direct_gap_with_spin_orbit_eV": 2.18, "dimensions_of_bonding": 3, "is_polar": true, "nearest_neighbours_Å": {"Si–Se": 2.22, "Sn–Se": 2.46, "Cs–Se": 3.48}, "neighbours": {"Cs1 and Cs2": "7 Se at 3.48 to 3.84 Å", "Cs3": "7 Se at 3.61 to 4.23 Å [2 more Se at 4.45 Å]", "Cs4": "7 Se at 3.60 to 3.94 Å [2 more Se at 4.59 Å]", "Sn": "4 Se (1 at 2.46, 1 at 2.47 and 2 at 2.60 Å) [SnSe₄ tetrahedron, angles 88 to 118°]", "Si": "4 Se (2 at 2.22 and 2 at 2.37 Å) [SiSe₄ tetrahedron, angles 100 to 117°]", "Se1 and Se2": "1 Si at 2.22 Å and 5 Cs at 3.55 to 3.93 Å", "Se3 and Se4": "1 Sn at 2.46 to 2.47 Å and 5 Cs at 3.48 to 3.74 Å", "Se5": "1 Si at 2.37 Å, 1 Sn at 2.60 Å (Si–Se–Sn 86°) and 4 Cs at 3.69 to 4.23 Å"}, "shortest_distances_of_other_pairs_Å": {"Sn–Si": 3.39}, "lowest_mixture_of_other_formulas": [{"formula": "Cs2SiSe3", "space_group": "C2/m", "share_of_atoms": 0.5, "formation_energy_eV_per_atom": -1.188, "structure_is_by_analogy": true}, {"formula": "Cs2SnSe3", "space_group": "C2/m", "share_of_atoms": 0.5, "formation_energy_eV_per_atom": -1.111, "structure_is_from": "the Materials Project"}], "energy_above_that_mixture_meV_per_atom": 4}, "notes_on_the_results": {"notes": ["DFT reaches this structure both by itself and after a learned potential has taken the relaxation's first steps. No distortion of lower symmetry was looked for, except any that an order of spins or orbitals brings, so the crystal may be unstable against one.", "The crystal's relaxation began in space group P1 with 12 atoms in the primitive cell, and ended within 0.03 Å of the higher symmetry of space group Cm.", "Through its 4 Se, Sn shares an edge with 1 Si. Through its 4 Se, Si shares an edge with 1 Sn. That count leaves out Cs.", "The formation energy is relative to bcc Cs, grey Sn, diamond Si and trigonal Se.", "No moments survive from a start with parallel spins.", "The band gap is direct, at Γ."], "on_the_method": {"known_error": "On compounds with a large volume per atom in our tests, it missed measured formation enthalpies by 0.06 eV per atom and volumes by 1.7% on average. Its competing phases and elements may have used any of our builds. Put on one zero, their energies agreed within 0.13 meV per atom in nine of ten, but about one magnetic run in fifty ended in another state."}}, "run_times": {"relaxation_and_ground_state": ["The learned potential PET-MAD, first guess at the structure, which DFT may not use (12 atoms): 17 s on 4 vCPUs (AMD EPYC).", "r²SCAN+rVV10 single point, 2 runs (12 atoms, 3×3×3 k-mesh, spin-polarised): 26 to 38 s each on 16 vCPUs (Intel Xeon).", "r²SCAN+rVV10 single point (12 atoms, 18 k-points): 24 s on 4 vCPUs (Intel Xeon).", "r²SCAN+rVV10 relaxation, 3 runs (12 atoms): from 15 s (3×3×3 k-mesh, 9 steps) to 44 s (100 k-points, 2 steps) on 16 vCPUs, summing to 86 s.", "r²SCAN+rVV10 single point with band energies (12 atoms, 3×3×3 k-mesh, bands at 92 k-points): 25 s on 16 vCPUs (AMD EPYC).", "r²SCAN+rVV10 single point with band energies (12 atoms, 3×3×3 k-mesh, bands at 7 k-points): 37 s on 4 vCPUs (Intel Xeon).", "r²SCAN+rVV10+SOC single point with band energies (12 atoms, 18 k-points, bands at 12 k-points): 17 s on 16 vCPUs (AMD EPYC).", "Together these used 56 vCPU-minutes."]}}